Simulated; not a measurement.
{"formula": "Ni5(PO4)4", "space_group": "P-1", "property": "relaxed structure and formation energy", "method": {"name": "r²SCAN+U (U = 2.4 eV on Ni)", "program": "dft", "known_error": "On oxides and halides with a U in our tests, it missed measured formation enthalpies by 0.03 eV per atom and volumes by 1% on average. Its competing phases and elements may have used any of our builds. Put on one zero, their energies agreed within 0.13 meV per atom in nine of ten, but about one magnetic run in fifty ended in another state."}, "notes": ["A learned potential took the relaxation's first steps, and DFT finished it. No distortion of lower symmetry was looked for, except any that an order of spins or orbitals brings, so the crystal may be unstable against one.", "The hull is built from a list of measured and predicted phases of these elements, in the same method. Most of those were relaxed by a learned potential and then loosely by DFT, which in a few left the potential's cell as it was.", "The energies of the metals with a U, and of O₂, F₂ and Cl₂, each have a shift that is fitted to measured formation enthalpies.", "A label such as Ni1 counts that element's sites, in the structure's order.", "The formation energy is relative to Ni's fitted energy, black P (measured enthalpies usually start from red P or else from white P, which lies higher) and O₂'s fitted energy.", "Its gap is called direct or indirect in the zone of the magnetic cell, which is twice as large as the crystal's primitive cell and folds its bands.", "In our tests on oxides of divalent Mn or Ni, the gap in r²SCAN with a U was mostly too narrow, by up to 1.8 eV.", "r²SCAN+U can choose the wrong magnetic order, or give one to a crystal that really has none."], "caution": "Some of these results are doubtful; see the notes after them.", "values": {"formation_energy_eV_per_atom": -1.886, "energy_above_hull_meV_per_atom": 76, "band_gap_eV": 0.38, "gap_is_direct": false, "least_direct_gap_eV": 0.4, "density_g_per_cm3": 3.91, "volume_Å3_per_atom": 11.44, "magnetic_order": "antiferromagnetic", "kind_of_order_is_decided_in_this_method": true, "net_moment_μB_per_formula_unit": 0.0, "dimensions_of_bonding": 3, "is_polar": false, "nearest_neighbours_Å": {"P–O": 1.49, "Ni–O": 1.93}, "neighbours": {"Ni1": "6 O (2 at 1.97, 2 at 2.09 and 2 at 2.21 Å) [NiO₆ octahedron, uneven bonds, angles 75 to 105°]", "Ni2": "6 O at 1.93 to 2.11 Å [NiO₆ octahedron, angles 73 to 103°]", "Ni3": "5 O at 1.93 to 2.05 Å [distorted NiO₅ trigonal bipyramid]", "P1 and P2": "4 O at 1.49 to 1.59 Å", "O1, O2, O3, O7 and O8": "1 P at 1.52 to 1.59 Å and 2 Ni at 1.93 to 2.11 Å", "O4 and O5": "1 P at 1.49 to 1.50 Å and 1 Ni at 1.93 to 1.97 Å (P–O–Ni 134 to 171°)", "O6": "1 P at 1.56 Å and 2 Ni at 1.94 and 2.21 Å"}, "shortest_distances_of_other_pairs_Å": {"Ni–Ni": 2.98}, "lowest_mixture_of_other_formulas": [{"formula": "Ni3(PO4)2", "space_group": "P2_1/c", "share_of_atoms": 0.52, "formation_energy_eV_per_atom": -1.996, "structure_is_from": "the Materials Project"}, {"formula": "Ni2P2O7", "space_group": "P2_1/c", "share_of_atoms": 0.44, "formation_energy_eV_per_atom": -2.1, "structure_is_from": "the Materials Project"}, {"formula": "O2", "share_of_atoms": 0.04}], "energy_above_that_mixture_meV_per_atom": 76}, "structure": {"cell": {"a": 4.949, "b": 7.874, "c": 8.023, "alpha": 110.94, "beta": 91.7, "gamma": 100.18}, "sites": [["Ni", "1a", 0, 0, 0], ["Ni", "2i", 0.1018, 0.2401, 0.7641], ["Ni", "2i", 0.3506, 0.5883, 0.3191], ["P", "2i", 0.1512, 0.2073, 0.4283], ["P", "2i", 0.3765, 0.7009, 0.9712], ["O", "2i", 0.0825, 0.0268, 0.2666], ["O", "2i", 0.088, 0.7552, 0.4477], ["O", "2i", 0.2177, 0.6704, 0.1267], ["O", "2i", 0.253, 0.8285, 0.9044], ["O", "2i", 0.2646, 0.37, 0.3798], ["O", "2i", 0.3107, 0.2192, 0.9625], ["O", "2i", 0.353, 0.1836, 0.5722], ["O", "2i", 0.3486, 0.5064, 0.8234]], "relaxed_in": "r²SCAN+U (U = 2.4 eV on Ni)", "before_relaxation": {"source": "a calculated one from the Materials Project", "space_group": "P-1", "cell": {"a": 5.063, "b": 7.932, "c": 8.247, "alpha": 112.07, "beta": 90.31, "gamma": 100.74}, "sites": [["Ni", "1a", 0, 0, 0], ["Ni", "2i", 0.1019, 0.2369, 0.7652], ["Ni", "2i", 0.3499, 0.5935, 0.3215], ["P", "2i", 0.1481, 0.2116, 0.4257], ["P", "2i", 0.3821, 0.701, 0.9748], ["O", "2i", 0.0722, 0.0299, 0.2622], ["O", "2i", 0.0863, 0.7532, 0.449], ["O", "2i", 0.229, 0.6727, 0.1301], ["O", "2i", 0.254, 0.8266, 0.9119], ["O", "2i", 0.2574, 0.3746, 0.3771], ["O", "2i", 0.3115, 0.2195, 0.9671], ["O", "2i", 0.3514, 0.1847, 0.557], ["O", "2i", 0.3509, 0.5045, 0.8248]]}}, "notes_on_the_results": {"notes": ["Through its 6 O, Ni1 shares edges with 2 Ni, and corners with 6 P. Through its 6 O, Ni2 shares edges with 3 Ni and 1 P, and corners with 4 P. Through its 5 O, Ni3 shares edges with 2 Ni, and corners with 5 P. Through its 4 O, P1 shares an edge with 1 Ni, and corners with 5 Ni. Through its 4 O, P2 shares corners with 7 Ni.", "No other structure of this formula was found to lie lower.", "Occupations of the d shells' natural orbitals, out of 1 for each spin, with U = 2.4 eV on Ni: Ni1, majority 1.00 × 3, 0.99, 0.98 and minority 1.00 × 2, 0.98, 0.14, 0.09; Ni2, majority 1.00 × 3, 0.99, 0.76 and minority 1.00 × 3, 0.24, 0.16; Ni3, majority 1.00 × 3, 0.99, 0.98 and minority 1.00, 0.99, 0.98, 0.14, 0.10.", "The electrons with a U may settle in several states, and this is the lowest that a search found in this cell."]}, "run_times": {"relaxation_and_ground_state": ["The learned potential PET-OMat, first guess at the structure, which DFT may not use (25 atoms): 12 s on 4 vCPUs (AMD EPYC).", "r²SCAN+U single point, 55 runs: from 8 s (25 atoms, 36 k-points, spin-polarised) to 89 s (100 atoms, 24 k-points, spin-polarised, light settings) on 16 vCPUs (AMD EPYC), summing to 24 min.", "r²SCAN+U search for the lowest filling of the orbitals (25 atoms, 12 k-points, spin-polarised, light settings): 1.9 min on 4 vCPUs (AMD EPYC).", "r²SCAN+U search for the lowest filling of the orbitals (50 atoms, 8 k-points, spin-polarised, light settings): 29 s on 16 vCPUs (AMD EPYC).", "r²SCAN+U single point (25 atoms, 36 k-points, spin-polarised): 3.7 min on 16 vCPUs (AMD EPYC).", "r²SCAN+U relaxation, 3 runs (spin-polarised): from 68 s (50 atoms, 36 k-points, 7 steps) to 2.1 min (25 atoms, 160 k-points, 9 steps) on 16 vCPUs (AMD EPYC), summing to 4.3 min.", "r²SCAN+U single point with band energies, 3 runs (50 atoms, 72 k-points, spin-polarised): from 54 s (bands at 15 k-points) to 2.9 min (bands at 155 k-points) on 16 vCPUs (AMD EPYC), summing to 4.8 min.", "Together these used 10 vCPU-hours."]}}